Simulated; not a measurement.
{"formula": "Cu6GaAl", "space_group": "Pmm2", "property": "relaxed structure and formation energy", "method": {"name": "r²SCAN", "program": "our DFT code", "known_error": "On alloys and other crystals with few anions or none in our tests, it missed measured formation enthalpies by 0.05 eV per atom and volumes by 1.5% on average. Its competing phases and elements may have used one too. Put on one zero, their energies agreed within 0.13 meV per atom in nine of ten, but about one magnetic run in fifty ended in another state."}, "notes": ["A learned potential took the relaxation's first steps, and DFT finished it. No distortion of lower symmetry was looked for, except any that an order of spins or orbitals brings, so the crystal may be unstable against one.", "The hull is built from a list of measured and predicted phases of these elements, in the same method. Most of those were relaxed by a learned potential and then loosely by DFT, which in a few left the potential's cell as it was.", "In our tests the cohesive energies of 22 transition metals missed by 0.4 eV per atom on average, and a compound carries its elements' errors in proportion.", "The states at the Fermi level are averaged over about 0.1 eV.", "A label such as Cu1 counts that element's sites, in the structure's order.", "The formation energy is relative to fcc Cu, α-Ga and fcc Al."], "structure": {"cell": {"a": 4.192, "b": 5.155, "c": 4.475}, "sites": [["Cu", "1a", 0, 0, 0], ["Cu", "1d", 0.5, 0.5, 0.3347], ["Cu", "2g", 0, 0.2488, 0.5017], ["Cu", "2h", 0.5, 0.2503, 0.8319], ["Ga", "1b", 0, 0.5, 1.0003], ["Al", "1c", 0.5, 0, 0.3359]], "relaxed_in": "r²SCAN", "before_relaxation": {"source": "a guess, made by putting other elements into another crystal's structure, and relaxing or resizing it with learned potentials", "space_group": "Pmm2", "cell": {"a": 4.198, "b": 5.165, "c": 4.455}, "sites": [["Cu", "1a", 0, 0, 0], ["Cu", "1d", 0.5, 0.5, 0.3349], ["Cu", "2g", 0, 0.2493, 0.4992], ["Cu", "2h", 0.5, 0.2499, 0.8342], ["Ga", "1b", 0, 0.5, 0.9977], ["Al", "1c", 0.5, 0, 0.3391]]}}, "values": {"formation_energy_eV_per_atom": -0.149, "energy_above_hull_meV_per_atom": 3, "cohesive_energy_eV_per_atom": 3.87, "band_gap_eV": 0.0, "states_at_fermi_level_per_eV_per_atom": 0.31, "unenhanced_sommerfeld_coefficient_mJ_per_K2_per_mol_of_atoms": 0.73, "density_g_per_cm3": 8.21, "volume_Å3_per_atom": 12.09, "magnetic_order": "none", "dimensions_of_bonding": 3, "is_polar": true, "nearest_neighbours_Å": {"Cu–Cu": 2.56, "Cu–Al": 2.57, "Cu–Ga": 2.57}, "neighbours": {"Cu1": "8 Cu (6 at 2.57 and 2 at 2.59 Å), 2 Ga at 2.58 Å and 2 Al at 2.58 Å [anticuboctahedron]", "Cu2": "8 Cu (6 at 2.57 and 2 at 2.59 Å), 2 Ga at 2.58 Å and 2 Al at 2.58 Å [anticuboctahedron]", "Cu3": "8 Cu (2 at 2.56, 4 at 2.57 and 2 at 2.59 Å), 2 Al at 2.57 Å and 2 Ga at 2.58 and 2.59 Å [anticuboctahedron]", "Cu4": "8 Cu at 2.56 to 2.59 Å, 2 Al at 2.57 and 2.60 Å and 2 Ga at 2.57 Å [anticuboctahedron]", "Ga": "12 Cu (4 at 2.57, 6 at 2.58 and 2 at 2.59 Å) [anticuboctahedron]", "Al": "12 Cu (6 at 2.57, 4 at 2.58 and 2 at 2.60 Å) [anticuboctahedron]"}, "shortest_distances_of_other_pairs_Å": {"Ga–Al": 3.65}, "lowest_mixture_of_other_formulas": [{"formula": "Cu3Al", "space_group": "Pmmn", "share_of_atoms": 0.5, "formation_energy_eV_per_atom": -0.199, "structure_is_from": "the Materials Project"}, {"formula": "Cu3Ga", "space_group": "P6_3/mmc", "share_of_atoms": 0.5, "formation_energy_eV_per_atom": -0.105, "structure_is_from": "the Materials Project"}], "energy_above_that_mixture_meV_per_atom": 3}, "notes_on_the_results": {"notes": ["An estimate puts this formula's other structure higher. It rests on a stored DFT result in VASP's r²SCAN, shifted by a fit to the scale of our DFT code's r²SCAN. Only the shift depends on a structure that a learned potential relaxed. The nearest is in space group P-6m2, and is estimated to lie about 5 meV per atom higher.", "The relaxed crystal is itself among the listed phases, one built by analogy with a form of Cu₆AlGe.", "No lower state came from starting with parallel spins."]}, "run_times": {"relaxation_and_ground_state": ["The learned potential PET-MAD, first guess at the structure, which DFT may not use (8 atoms): 13 s on 4 vCPUs (AMD EPYC).", "Our DFT code, r²SCAN single point, 5 runs (8 atoms): from 16 s (336 k-points, light settings) to 30 s (896 k-points) on 4 vCPUs (AMD EPYC), summing to 1.9 min.", "Our DFT code, r²SCAN relaxation, 2 runs (8 atoms, 5 steps): 11 s (360 k-points) and 15 s (896 k-points) on 16 vCPUs (AMD EPYC).", "Our DFT code, r²SCAN single point with band energies (8 atoms, 480 k-points, bands at 360 k-points): 14 s on 16 vCPUs (AMD EPYC).", "Together these used 19 vCPU-minutes."]}}